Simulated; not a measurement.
{"formula": "ZnMnN", "space_group": "Cm", "property": "relaxed structure and formation energy", "method": {"name": "r²SCAN", "program": "dft", "known_error": "On magnetic metals in our tests, it missed measured formation enthalpies by 0.08 eV per atom and volumes by 2% on average. Its competing phases and elements may have used any of our builds. Put on one zero, their energies agreed within 0.13 meV per atom in nine of ten, but about one magnetic run in fifty ended in another state."}, "notes": ["A learned potential took the relaxation's first steps, and DFT finished it. No distortion of lower symmetry was looked for, except any that an order of spins or orbitals brings, so the crystal may be unstable against one.", "The hull is built from a list of measured and predicted phases of these elements, in the same method. Most of those were relaxed by a learned potential and then loosely by DFT, which in a few left the potential's cell as it was.", "In our tests the cohesive energies of 22 transition metals missed by 0.4 eV per atom on average, and a compound carries its elements' errors in proportion.", "The states at the Fermi level are averaged over about 0.1 eV.", "The formation energy is relative to hcp Zn, antiferromagnetic δ-Mn (lower in r²SCAN than its usual form) and N₂ molecules.", "Our list of phases has no other structure of this formula, so none was compared.", "r²SCAN can give a metal moments that are too large, or that the real one lacks, and can choose the wrong order."], "values": {"formation_energy_eV_per_atom": -0.26, "energy_above_hull_meV_per_atom": 132, "cohesive_energy_eV_per_atom": 3.42, "band_gap_eV": 0.0, "states_at_fermi_level_per_eV_per_atom": 0.37, "unenhanced_sommerfeld_coefficient_mJ_per_K2_per_mol_of_atoms": 0.88, "density_g_per_cm3": 6.29, "volume_Å3_per_atom": 11.82, "magnetic_order": "antiferromagnetic", "kind_of_order_is_decided_in_this_method": true, "net_moment_μB_per_formula_unit": 0.0, "dimensions_of_bonding": 3, "is_polar": true, "nearest_neighbours_Å": {"Mn–N": 1.88, "Zn–N": 1.95}, "neighbours": {"Zn": "1 N at 1.95 Å and 3 Mn (1 at 2.67 and 2 at 2.68 Å)", "Mn": "3 N (2 at 1.88 and 1 at 1.91 Å), 3 Zn (1 at 2.67 and 2 at 2.68 Å) and 6 Mn (4 at 2.87 and 2 at 2.89 Å)", "N": "3 Mn (2 at 1.88 and 1 at 1.91 Å) and 1 Zn at 1.95 Å"}, "shortest_distances_of_other_pairs_Å": {"Zn–Zn": 2.87}, "lowest_mixture_of_other_formulas": [{"formula": "MnN", "space_group": "Fm-3m", "share_of_atoms": 0.667, "formation_energy_eV_per_atom": -0.587, "structure_is_from": "the Materials Project"}, {"formula": "Zn", "share_of_atoms": 0.333}], "energy_above_that_mixture_meV_per_atom": 132}, "structure": {"cell": {"a": 4.97, "b": 2.889, "c": 5.18, "beta": 107.55}, "sites": [["Zn", "2a", 0, 0, 0], ["Mn", "2a", 0.4669, 0, 0.4251], ["N", "2a", 0.8639, 0, 0.6061]], "relaxed_in": "r²SCAN", "before_relaxation": {"source": "a calculated one from the Alexandria database", "space_group": "P3m1", "cell": {"a": 2.837, "c": 5.004}, "sites": [["Zn", "1a", 0, 0, 0], ["Mn", "1b", "1/3", "2/3", 0.4184], ["N", "1a", 0, 0, 0.5999]]}}, "notes_on_the_results": {"notes": ["The crystal's relaxation began in space group P3m1 with 3 atoms in the primitive cell, and didn't keep that symmetry.", "Through its 3 N, Mn shares corners with 6 Mn (Mn–N–Mn 99 to 101°). That count leaves out Zn."]}, "run_times": {"relaxation_and_ground_state": ["The learned potential PET-OMat, first guess at the structure, which DFT may not use (3 atoms): 6 s on 4 vCPUs (AMD EPYC).", "r²SCAN single point, 10 runs: from 4 s (3 atoms, 288 k-points, spin-polarised) to 22 s (6 atoms, 676 k-points, spin-polarised, light settings) on 4 vCPUs (Intel Xeon), summing to 2.0 min.", "r²SCAN single point, 16 runs (spin-polarised): from 6 s (6 atoms, 768 k-points, light settings) to 27 s (12 atoms, 384 k-points, light settings) on 16 vCPUs (Intel Xeon), summing to 3.9 min.", "r²SCAN relaxation, 2 runs (3 atoms, spin-polarised): 25 s (1,183 k-points, 7 steps) and 38 s (1,352 k-points, 6 steps) on 4 vCPUs (Intel Xeon).", "r²SCAN relaxation, 9 runs (spin-polarised): from 22 s (6 atoms, 560 k-points, 8 steps) to 80 s (6 atoms, 648 k-points, 16 steps) on 16 vCPUs (Intel Xeon), summing to 5.2 min.", "r²SCAN single point with band energies (6 atoms, 1,250 k-points, bands at 881 k-points, spin-polarised): 30 s on 16 vCPUs (Intel Xeon).", "Together these used 2.8 vCPU-hours."]}}